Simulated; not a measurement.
{"formula": "RbTlSb", "space_group": "C2/m", "property": "plasma frequency and Fermi velocity", "method": {"name": "r²SCAN+rVV10", "program": "The DFT code and BoltzTraP2 26.3.1", "known_error": "In our tests on 28 metals, its plasma frequencies missed the measured ones by 13% in the median and were mostly too high, most of all in the magnets Fe and FeSn, at 1.7 and 2.6 times the measured."}, "notes": ["BoltzTraP2 interpolated the bands from 700 irreducible k-points. The sums over the Fermi surface are at 300 K, without spin–orbit coupling. The plasma frequency is Drude's, unscreened. All electrons are taken to have one mean free path λ, which isn't calculated. Correlations that make electrons heavier are left out."], "caution": "Some of these results are doubtful; see the notes after them.", "values": {"plasma_frequency_eV": 1.41, "rms_fermi_velocity_1e5_m_per_s": 4.36, "resistivity_times_mean_free_path_1e-16_ohm_m2": 115, "lowest_plasma_frequency_eV": 1.0, "highest_plasma_frequency_eV": 1.68, "resistivity_times_mean_free_path_along_best_axis_1e-16_ohm_m2": 83.2, "resistivity_times_mean_free_path_along_worst_axis_1e-16_ohm_m2": 212}, "structure": {"cell": {"a": 12.744, "b": 5.14, "c": 8.587, "beta": 129.01}, "sites": [["Rb", "4i", 0.0635, 0, 0.3252], ["Tl", "4i", 0.3231, 0, 0.2233], ["Sb", "4i", 0.3521, 0, 0.8784]], "relaxed_in": "r²SCAN+rVV10", "starting_structure": "a calculated one from the Alexandria database"}, "ground_state": {"method": "r²SCAN+rVV10", "program": "dft", "energy_above_hull_meV_per_atom": 20, "magnetic_order": "none"}, "notes_on_the_results": {"notes": ["The plasma frequency is 1.68 eV along b, 1.46 at 9° from the normal to the bc plane and 1.00 at 9° from c, with a root mean square of 1.41. On their own k-mesh, these sums have 0.14 states per eV and atom at the Fermi level.", "The resistivity times λ is 83.2 × 10⁻¹⁶ Ω m² along b, 107 at 10° from the normal to the bc plane and 212 at 10° from c, with a harmonic mean of 115.", "In this method it has few carriers, whose number rests on a slight overlap of the bands, so these figures are only rough."]}, "run_times": {"this_property": ["r²SCAN+rVV10 single point with band energies, 5 runs (6 atoms, 240 k-points): from 4 s (bands at 106 k-points) to 7 s (bands at 700 k-points) on 16 vCPUs (AMD EPYC), summing to 28 s.", "BoltzTraP2, band interpolation and Boltzmann transport, 3 runs (6 atoms, 3 bands): from 2 s (106 irreducible k-points) to 4 s (700 irreducible k-points) on 4 vCPUs (AMD EPYC), summing to 9 s.", "Together these used 8.1 vCPU-minutes."]}}